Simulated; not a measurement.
{"formula": "K2Pt(PO4)2", "space_group": "P-3", "property": "relaxed structure and formation energy", "method": {"name": "r²SCAN", "program": "our DFT code", "known_error": "On oxides and halides in our tests, it missed measured formation enthalpies by 0.07 eV per atom and volumes by 1% on average. Its competing phases and elements may have used any of our builds. Put on one zero, their energies agreed within 0.13 meV per atom in nine of ten, but about one magnetic run in fifty ended in another state."}, "notes": ["A learned potential took the relaxation's first steps, and DFT finished it. No distortion of lower symmetry was looked for, except any that an order of spins or orbitals brings, so the crystal may be unstable against one.", "The values with spin–orbit coupling rest on a further run, with no atom moved. All the others leave it out. In our tests on six compounds, our DFT code and VASP differed by 0.01 eV per atom on average in the coupling's effect on the formation energy.", "The hull is built from a list of measured and predicted phases of these elements, in the same method. Most of those were relaxed by a learned potential and then loosely by DFT, which in a few left the potential's cell as it was.", "In our tests the cohesive energies of 22 transition metals missed by 0.4 eV per atom on average, and a compound carries its elements' errors in proportion.", "A label such as O1 counts that element's sites, in the structure's order.", "The formation energy is relative to bcc K, fcc Pt, black P (measured enthalpies usually start from red P or else from white P, which lies higher) and O₂ molecules.", "Our list of phases has no other structure of this formula, so none was compared.", "In our tests on compounds of Rh, Ir, Pd, Pt or Au with oxygen or a halogen, the gap in r²SCAN was typically 30 to 50% narrower than HSE06's, which may itself be too wide."], "values": {"formation_energy_eV_per_atom": -2.008, "energy_above_hull_meV_per_atom": 21, "cohesive_energy_eV_per_atom": 4.84, "band_gap_eV": 2.75, "gap_is_direct": false, "least_direct_gap_eV": 2.76, "density_g_per_cm3": 4.1, "volume_Å3_per_atom": 14.45, "magnetic_order": "none", "formation_energy_with_spin_orbit_eV_per_atom": -2.018, "band_gap_with_spin_orbit_eV": 2.73, "least_direct_gap_with_spin_orbit_eV": 2.75, "dimensions_of_bonding": 3, "is_polar": false, "nearest_neighbours_Å": {"P–O": 1.52, "Pt–O": 2.0, "K–O": 2.68}, "neighbours": {"K": "7 O (1 at 2.68, 3 at 2.77 and 3 at 2.81 Å)", "Pt": "6 O at 2.00 Å [PtO₆ octahedron]", "P": "4 O (1 at 1.52 and 3 at 1.55 Å)", "O1": "1 P at 1.52 Å and 4 K (1 at 2.68 and 3 at 2.81 Å)", "O2": "1 P at 1.55 Å, 1 Pt at 2.00 Å (P–O–Pt 133°) and 1 K at 2.77 Å"}, "shortest_distances_of_other_pairs_Å": {"K–K": 3.81}, "lowest_mixture_of_other_formulas": [{"formula": "KPO3", "space_group": "P2_1/c", "share_of_atoms": 0.769, "formation_energy_eV_per_atom": -2.45, "structure_is_from": "the Materials Project"}, {"formula": "PtO2", "space_group": "Pnnm", "share_of_atoms": 0.231, "formation_energy_eV_per_atom": -0.625, "structure_is_from": "the Materials Project"}], "energy_above_that_mixture_meV_per_atom": 21}, "structure": {"cell": {"a": 4.865, "c": 9.164}, "sites": [["K", "2d", "1/3", "2/3", 0.3597], ["Pt", "1a", 0, 0, 0], ["P", "2d", "1/3", "2/3", 0.818], ["O", "2d", "1/3", "2/3", 0.6521], ["O", "6g", 0.0446, 0.3496, 0.8696]], "relaxed_in": "r²SCAN", "before_relaxation": {"source": "a calculated one, made by putting other elements into a structure from the Materials Project or the Crystallography Open Database and relaxing it with the learned potential PET-OMat", "space_group": "P-3", "cell": {"a": 4.948, "c": 9.231}, "sites": [["K", "2d", "1/3", "2/3", 0.3594], ["Pt", "1a", 0, 0, 0], ["P", "2d", "1/3", "2/3", 0.8179], ["O", "2d", "1/3", "2/3", 0.6517], ["O", "6g", 0.0492, 0.3493, 0.8687]]}}, "notes_on_the_results": {"notes": ["Through its 6 O, Pt shares corners with 6 P. Through its 4 O, P shares corners with 3 Pt. That count leaves out K.", "No moments survive from a start with parallel spins.", "The band gap is indirect, from L to a point near k = (0.24, −0.09, 0.37). The least direct gap lies at L. Here k is in the reciprocal axes of the conventional cell."]}, "run_times": {"relaxation_and_ground_state": ["The learned potential PET-MAD, first guess at the structure, which DFT may not use (13 atoms): 11 s on 4 vCPUs (AMD EPYC).", "Our DFT code, r²SCAN single point, 3 runs (13 atoms): from 7 s (36 k-points) to 18 s (75 k-points, spin-polarised) on 4 vCPUs (Intel Xeon), summing to 41 s.", "Our DFT code, r²SCAN relaxation (13 atoms, 75 k-points, 6 steps): 13 s on 4 vCPUs (Intel Xeon).", "Our DFT code, r²SCAN single point with band energies, 2 runs (13 atoms, 75 k-points): 17 s (bands at 38 k-points) and 19 s (bands at 72 k-points) on 4 vCPUs (Intel Xeon).", "Our DFT code, r²SCAN+SOC single point with band energies (13 atoms, 36 k-points, bands at 10 k-points): 9 s on 16 vCPUs (Intel Xeon).", "Together these used 9.1 vCPU-minutes."]}}